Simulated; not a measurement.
{"series": "added X (6.0 per nm², or 1/2 for each (1×1) cell of the unreconstructed face), on bare VN(100)", "what_changes": "the halogen X", "about": "These values are gathered from the members' own records, and the series may have further members that aren't given here. A pair of members is compared in the methods that have both. The methods disagree on it if two put it in opposite orders, each by more than any stated margin, and it's otherwise too close to tell if one is within that margin. Signs are counted likewise. A percentage is null where the mean size is within the margin. Agreement between methods doesn't show that they're right.", "quantities": [{"quantity": "the mean energy of 1/2 X₂(g) → X(surface), in eV", "methods_and_checks": ["r²SCAN+rVV10, on the lowest structures that a search on learned potentials and DFT's relaxations found. A mean or a change counts from the starting surface. RPBE and rev-vdW-DF2 are single points on the r²SCAN+rVV10 structures and lattice, and of those only rev-vdW-DF2 has dispersion. The cell keeps the untreated lattice, so a modified layer can be strained. Energies have no zero-point, thermal or spin–orbit terms, and none is a barrier. These values haven't been checked against measurements."], "members": [{"member": "F", "note": "Back bonds broken in the cell: 4. Added atoms that lie beneath a neighbour: 0. Atoms other than H, N, O, S and halogens that lie over 1.2 Å from the starting places that they best match: 1 V (up to 2.8 Å; 1 lifted by over 1.5 Å, and at most 2.0). Its own record lists a doubt.", "r²SCAN+rVV10": -3.83, "RPBE": -3.29, "rev-vdW-DF2": -3.47}, {"member": "Cl", "note": "Back bonds broken in the cell: 3. Added atoms that lie beneath a neighbour: 0. Atoms other than H, N, O, S and halogens that lie over 1.2 Å from the starting places that they best match: 1 V (up to 1.5 Å). Its own record lists a doubt.", "r²SCAN+rVV10": -2.03, "RPBE": -1.29, "rev-vdW-DF2": -1.58}, {"member": "Br", "note": "Back bonds broken in the cell: 3. Added atoms that lie beneath a neighbour: 0. Atoms other than H, N, O, S and halogens that lie over 1.2 Å from the starting places that they best match: 1 V (up to 1.6 Å). Its own record lists a doubt.", "r²SCAN+rVV10": -1.72, "RPBE": -0.91, "rev-vdW-DF2": -1.25}, {"member": "I", "note": "Back bonds broken in the cell: 1. Added atoms that lie beneath a neighbour: 0. Its own record lists a doubt.", "r²SCAN+rVV10": -1.3, "RPBE": -0.41, "rev-vdW-DF2": -0.88}], "agreement": {"margin": 0.03, "all methods": {"on_each_member's_sign": {"agree": 4, "disagree": 0}, "on_each_pair's_order": {"agree": 6, "disagree": 0}}, "RPBE against r²SCAN+rVV10": {"on_each_member's_sign": {"agree": 4, "disagree": 0}, "on_each_pair's_order": {"agree": 6, "disagree": 0}, "mean_difference": 0.745, "mean_absolute_difference_as_percent_of_the_mean_size": 33.6, "mean_absolute_difference_in_changes_between_members_as_percent_of_their_mean_size": 14.2}, "rev-vdW-DF2 against r²SCAN+rVV10": {"on_each_member's_sign": {"agree": 4, "disagree": 0}, "on_each_pair's_order": {"agree": 6, "disagree": 0}, "mean_difference": 0.425, "mean_absolute_difference_as_percent_of_the_mean_size": 19.1, "mean_absolute_difference_in_changes_between_members_as_percent_of_their_mean_size": 4.6}}}, {"quantity": "the change of the work function, in eV", "methods_and_checks": ["r²SCAN+rVV10, on the lowest structures that a search on learned potentials and DFT's relaxations found. A mean or a change counts from the starting surface. RPBE and rev-vdW-DF2 are single points on the r²SCAN+rVV10 structures and lattice, and of those only rev-vdW-DF2 has dispersion. The cell keeps the untreated lattice, so a modified layer can be strained. Energies have no zero-point, thermal or spin–orbit terms, and none is a barrier. These values haven't been checked against measurements. A rebuilt layer's shift of levels depends on the structure that its search ended in, which all the methods share. In 76 such layers a second search moved it by a mean 22% (0.24 eV) in r²SCAN+rVV10, and by up to 2 eV, with a change of sign. It moved 78 plain overlayers' shifts by a mean 4%, and seven of those by 0.05 to 0.5 eV."], "members": [{"member": "F", "note": "Its own record lists a doubt.", "r²SCAN+rVV10": 1.76, "RPBE": 1.5, "rev-vdW-DF2": 1.36}, {"member": "Cl", "note": "Its own record lists a doubt.", "r²SCAN+rVV10": 2.41, "RPBE": 2.11, "rev-vdW-DF2": 1.85}, {"member": "Br", "note": "Its own record lists a doubt.", "r²SCAN+rVV10": 2.33, "RPBE": 1.9, "rev-vdW-DF2": 1.61}, {"member": "I", "note": "Its own record lists a doubt.", "r²SCAN+rVV10": 1.93, "RPBE": 1.5, "rev-vdW-DF2": 1.22}], "agreement": {"margin": 0.03, "all methods": {"on_each_member's_sign": {"agree": 4, "disagree": 0}, "on_each_pair's_order": {"agree": 5, "disagree": 1}}, "RPBE against r²SCAN+rVV10": {"on_each_member's_sign": {"agree": 4, "disagree": 0}, "on_each_pair's_order": {"agree": 5, "disagree": 0, "too_close_to_tell": 1}, "mean_difference": -0.355, "mean_absolute_difference_as_percent_of_the_mean_size": 16.8, "mean_absolute_difference_in_changes_between_members_as_percent_of_their_mean_size": 27.2}, "rev-vdW-DF2 against r²SCAN+rVV10": {"on_each_member's_sign": {"agree": 4, "disagree": 0}, "on_each_pair's_order": {"agree": 5, "disagree": 1}, "mean_difference": -0.597, "mean_absolute_difference_as_percent_of_the_mean_size": 28.4, "mean_absolute_difference_in_changes_between_members_as_percent_of_their_mean_size": 47.2}}}, {"quantity": "the energy to take off VX(g), in eV", "methods_and_checks": ["r²SCAN+rVV10. Each value is one local removal from the lowest structure that a search found, with ligands from within 5 Å. What stays behind was only relaxed, so a value is an upper bound, and can jump by several eV between members with the atom that was within reach and how well its hole heals. All the methods share those structures, so their agreement doesn't make such a jump a trend in etching. None has been checked against a measurement. RPBE and rev-vdW-DF2 are single points on the r²SCAN+rVV10 structures and lattice, and of those only rev-vdW-DF2 has dispersion. The cell keeps the untreated lattice, so a modified layer can be strained. Energies have no zero-point, thermal or spin–orbit terms, and none is a barrier."], "members": [{"member": "F", "note": "Bonds cut: 1 V–N and 3 V–F. It had 1 of its 1 ligand already. Its own record lists a doubt.", "r²SCAN+rVV10": 6.51, "RPBE": 5.5, "rev-vdW-DF2": 6.68}, {"member": "Cl", "note": "Bonds cut: 5 V–N and 3 V–Cl. It had 1 of its 1 ligand, but by the net change it left 1 of those behind, and took 1 from other atoms. Its own record lists a doubt.", "r²SCAN+rVV10": 6.46, "RPBE": 4.86, "rev-vdW-DF2": 6.29}, {"member": "Br", "note": "Bonds cut: 2 V–N and 3 V–Br. It had 1 of its 1 ligand already. Its own record lists a doubt.", "r²SCAN+rVV10": 6.42, "RPBE": 4.65, "rev-vdW-DF2": 6.06}], "agreement": {"margin": 0.03, "all methods": {"on_each_member's_sign": {"agree": 3, "disagree": 0}, "on_each_pair's_order": {"agree": 3, "disagree": 0}}, "RPBE against r²SCAN+rVV10": {"on_each_member's_sign": {"agree": 3, "disagree": 0}, "on_each_pair's_order": {"agree": 3, "disagree": 0}, "mean_difference": -1.46, "mean_absolute_difference_as_percent_of_the_mean_size": 22.6, "mean_absolute_difference_in_changes_between_members_as_percent_of_their_mean_size": 844.4}, "rev-vdW-DF2 against r²SCAN+rVV10": {"on_each_member's_sign": {"agree": 3, "disagree": 0}, "on_each_pair's_order": {"agree": 3, "disagree": 0}, "mean_difference": -0.12, "mean_absolute_difference_as_percent_of_the_mean_size": 3.6, "mean_absolute_difference_in_changes_between_members_as_percent_of_their_mean_size": 588.9}}}, {"quantity": "the energy to take off VX₄(g), in eV", "methods_and_checks": ["r²SCAN+rVV10. Each value is one local removal from the lowest structure that a search found, with ligands from within 5 Å. What stays behind was only relaxed, so a value is an upper bound, and can jump by several eV between members with the atom that was within reach and how well its hole heals. All the methods share those structures, so their agreement doesn't make such a jump a trend in etching. None has been checked against a measurement. RPBE and rev-vdW-DF2 are single points on the r²SCAN+rVV10 structures and lattice, and of those only rev-vdW-DF2 has dispersion. The cell keeps the untreated lattice, so a modified layer can be strained. Energies have no zero-point, thermal or spin–orbit terms, and none is a barrier."], "members": [{"member": "Cl", "note": "Bonds cut: 5 V–N and 7 V–Cl. It had none of its 4 ligands, and took 4 from other atoms. Its own record lists a doubt.", "r²SCAN+rVV10": 4.04, "RPBE": 1.08, "rev-vdW-DF2": 2.88}, {"member": "Br", "note": "Bonds cut: 5 V–N and 7 V–Br. It had none of its 4 ligands, and took 4 from other atoms. Its own record lists a doubt.", "r²SCAN+rVV10": 4.25, "RPBE": 1.05, "rev-vdW-DF2": 3.02}, {"member": "I", "note": "Bonds cut: 5 V–N and 7 V–I. It had 1 of its 4 ligands, and took 3 from other atoms. Its own record lists a doubt.", "r²SCAN+rVV10": 4.69, "RPBE": 0.99, "rev-vdW-DF2": 3.48}], "agreement": {"margin": 0.03, "all methods": {"on_each_member's_sign": {"agree": 3, "disagree": 0}, "on_each_pair's_order": {"agree": 0, "disagree": 2, "too_close_to_tell": 1}}, "RPBE against r²SCAN+rVV10": {"on_each_member's_sign": {"agree": 3, "disagree": 0}, "on_each_pair's_order": {"agree": 0, "disagree": 2, "too_close_to_tell": 1}, "mean_difference": -3.29, "mean_absolute_difference_as_percent_of_the_mean_size": 76.0, "mean_absolute_difference_in_changes_between_members_as_percent_of_their_mean_size": 113.8}, "rev-vdW-DF2 against r²SCAN+rVV10": {"on_each_member's_sign": {"agree": 3, "disagree": 0}, "on_each_pair's_order": {"agree": 3, "disagree": 0}, "mean_difference": -1.2, "mean_absolute_difference_as_percent_of_the_mean_size": 27.7, "mean_absolute_difference_in_changes_between_members_as_percent_of_their_mean_size": 10.8}}}]}